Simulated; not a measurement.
{"formula": "Y3FeCo8", "space_group": "R-3m", "property": "relaxed structure and formation energy", "method": {"name": "r²SCAN", "program": "dft", "known_error": "On magnetic metals in our tests, it missed measured formation enthalpies by 0.08 eV per atom and volumes by 2% on average. Its competing phases and elements may have used any of our builds. Put on one zero, their energies agreed within 0.13 meV per atom in nine of ten, but about one magnetic run in fifty ended in another state."}, "notes": ["A learned potential took the relaxation's first steps, and DFT finished it. No distortion of lower symmetry was looked for, except any that an order of spins or orbitals brings, so the crystal may be unstable against one.", "The hull is built from a list of measured and predicted phases of these elements, in the same method. Most of those were relaxed by a learned potential and then loosely by DFT, which in a few left the potential's cell as it was.", "In our tests the cohesive energies of 22 transition metals missed by 0.4 eV per atom on average, and a compound carries its elements' errors in proportion.", "The states at the Fermi level are averaged over about 0.1 eV.", "A label such as Y1 counts that element's sites, in the structure's order.", "The formation energy is relative to hcp Y (ferromagnetic in r²SCAN, unlike the real metal; the moments lower that metal by about 40 meV per Y atom), ferromagnetic bcc Fe and ferromagnetic fcc Co (lower in r²SCAN than its usual form).", "Our list of phases has no other structure of this formula, so none was compared.", "r²SCAN puts the magnetic metals Cr, Fe and Co too low in energy beside many of their compounds, so one that has been made can seem unstable, most of all where that element is among its competing phases. In our tests, the formation energies of CoSb, Co₂P, Zr₂Co, HfCo₂, FeGe, FeSi and Cr₃Si lay about 0.1 to 0.2 eV per atom above measured ones, but those of Pt's alloys with Cr or Fe (CrPt₃, FePt, FePt₃ and Fe₃Pt) lay about as far below.", "r²SCAN can give a metal moments that are too large, or that the real one lacks, and can choose the wrong order."], "values": {"formation_energy_eV_per_atom": -0.091, "energy_above_hull_meV_per_atom": 60, "cohesive_energy_eV_per_atom": 4.66, "band_gap_eV": 0.0, "states_at_fermi_level_per_eV_per_atom": 0.98, "unenhanced_sommerfeld_coefficient_mJ_per_K2_per_mol_of_atoms": 2.3, "density_g_per_cm3": 7.45, "volume_Å3_per_atom": 14.75, "magnetic_order": "ferromagnetic", "kind_of_order_is_decided_in_this_method": true, "net_moment_μB_per_formula_unit": 13.1, "dimensions_of_bonding": 3, "is_polar": false, "nearest_neighbours_Å": {"Co–Co": 2.37, "Fe–Co": 2.5, "Y–Co": 2.93}, "neighbours": {"Y1": "18 Co (6 at 2.94 and 12 at 3.18 Å) and 2 Y at 3.37 Å", "Y2": "9 Co (6 at 2.93 and 3 at 3.02 Å), 3 Fe at 2.99 Å and 4 Y (3 at 3.16 and 1 at 3.37 Å)", "Fe": "6 Co at 2.50 Å and 6 Y at 2.99 Å [icosahedron]", "Co1": "9 Co (3 at 2.37, 3 at 2.45 and 3 at 2.94 Å) and 3 Y at 2.94 Å", "Co2": "6 Co at 2.37 to 2.58 Å, 1 Fe at 2.50 Å and 5 Y (2 at 2.93, 1 at 3.02 and 2 at 3.18 Å) [icosahedron]"}, "lowest_mixture_of_other_formulas": [{"formula": "Y3Co8", "space_group": "Im-3m", "share_of_atoms": 0.733, "formation_energy_eV_per_atom": -0.14, "structure_is_by_analogy": true}, {"formula": "FeCo", "space_group": "Pm-3m", "share_of_atoms": 0.167, "formation_energy_eV_per_atom": -0.219, "structure_is_from": "the Materials Project"}, {"formula": "YCo", "space_group": "R-3m", "share_of_atoms": 0.1, "formation_energy_eV_per_atom": -0.116, "structure_is_from": "the Materials Project"}], "energy_above_that_mixture_meV_per_atom": 60}, "structure": {"cell": {"a": 5.085, "c": 23.713}, "sites": [["Y", "3a", 0, 0, 0], ["Y", "6c", 0, 0, 0.142], ["Fe", "3b", 0, 0, 0.5], ["Co", "6c", 0, 0, 0.3303], ["Co", "18h", 0.1691, 0.8309, 0.2528]], "relaxed_in": "r²SCAN", "before_relaxation": {"source": "a calculated one from the Open Quantum Materials Database", "space_group": "R-3m", "cell": {"a": 5.026, "c": 23.917}, "sites": [["Y", "3a", 0, 0, 0], ["Y", "6c", 0, 0, 0.1395], ["Fe", "3b", 0, 0, 0.5], ["Co", "6c", 0, 0, 0.3333], ["Co", "18h", 0.1662, 0.8338, 0.2517]]}}, "notes_on_the_results": {"notes": ["The relaxed crystal is itself among the listed phases, one from OQMD."]}, "run_times": {"relaxation_and_ground_state": ["The learned potential PET-OMat, first guess at the structure, which DFT may not use (12 atoms): 7 s on 4 vCPUs (Intel Xeon).", "r²SCAN single point, 2 runs (12 atoms, spin-polarised): 32 s (64 k-points) and 49 s (256 k-points, light settings) on 4 vCPUs (AMD EPYC).", "r²SCAN single point, 2 runs (spin-polarised, light settings): 26 s (24 atoms, 128 k-points) and 2.1 min (12 atoms, 256 k-points) on 16 vCPUs (AMD EPYC).", "r²SCAN relaxation, 3 runs (spin-polarised, 7 steps): from 20 s (12 atoms, 256 k-points) to 51 s (24 atoms, 128 k-points) on 16 vCPUs (AMD EPYC), summing to 1.9 min.", "r²SCAN single point, 6 runs (12 atoms, 256 k-points, light settings): from 15 s to 48 s (spin-polarised) on 4 vCPUs, summing to 3.0 min.", "r²SCAN single point, 10 runs (spin-polarised): from 12 s (12 atoms, 500 k-points) to 49 s (24 atoms, 338 k-points) on 16 vCPUs (AMD EPYC), summing to 4.7 min.", "r²SCAN single point, with its SCF unconverged (12 atoms, 256 k-points, spin-polarised, light settings): 5.7 min on 4 vCPUs (AMD EPYC).", "r²SCAN relaxation, with its SCF unconverged (12 atoms, 256 k-points, spin-polarised, 1 step): 2.0 min on 16 vCPUs (AMD EPYC).", "r²SCAN relaxation (12 atoms, 256 k-points, spin-polarised, 2 steps): 3.7 min on 16 vCPUs (AMD EPYC).", "r²SCAN single point with band energies (12 atoms, 500 k-points, bands at 150 k-points, spin-polarised): 30 s on 16 vCPUs (AMD EPYC).", "Together these used 4.8 vCPU-hours."]}}